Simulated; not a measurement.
{"formula": "Hf6Rh7Al16", "space_group": "Fm-3m", "property": "vacancy", "of": {"defect": "Rh vacancy", "site": ["Rh", "4a", 0, 0, 0], "charge": 0}, "method": {"name": "r²SCAN supercell, relaxed in a fixed cell", "program": "dft", "known_error": "In 25 pure metals the vacancy's energy was 0.3 eV from the measured one on average and up to 1.1 eV off; no alloy or metallic compound was checked, and of magnetic compounds only two oxides, whose O vacancies were 0.3 and 0.9 eV too high."}, "notes": ["It is in a supercell of 58 atoms that repeats every 8.6 Å.", "In the compound the chemical potential of Rh is at most its element's, and wherever it is lower, the vacancy costs less by as much.", "An element's sites are numbered in the order in which the structure lists them.", "The values leave out spin–orbit coupling."], "structure": {"cell": {"a": 12.216}, "sites": [["Hf", "24e", 0.3137, 0, 0], ["Rh", "4a", 0, 0, 0], ["Rh", "24d", 0, 0.25, 0.25], ["Al", "32f", 0.1195, 0.1195, 0.1195], ["Al", "32f", 0.3369, 0.3369, 0.3369]], "relaxed_in": "r²SCAN", "starting_structure": "a calculated one from the Materials Project"}, "values": {"formation_energy_with_its_atom_put_in_its_element_eV": 2.93, "the_same_with_no_atom_moved_eV": 3.02, "element_as": "fcc Rh (space group Fm-3m)", "change_of_net_moment_muB": 0.0}, "ground_state": {"method": "r²SCAN", "program": "dft", "energy_above_hull_meV_per_atom": 0, "magnetic_order": "none"}, "notes_on_the_results": {"notes": ["Of the sites that DFT relaxed, the cheapest is Rh1.", "Relaxing moves the nearest atoms: 8 Al by 0.04 Å inwards.", "A learned potential (PET-OMat) gave DFT its first guesses, and found no other low minimum by pushing the atoms around this vacancy. Also relaxed: Rh2, 0.52 eV higher (its largest move is Hf's 0.14 Å). That comparison is only on the relaxation's coarser k-points."]}, "run_times": {"this_property": ["The learned potential PET-OMat, relaxations of a supercell with a vacancy (57 atoms, 2 defect positions): 60 s on 16 vCPUs (AMD EPYC).", "r²SCAN relaxation in a fixed cell, 3 runs (25 k-points): from 24 s (58 atoms, 4 steps) to 55 s (57 atoms, 6 steps) on 16 vCPUs (Intel Xeon), summing to 1.9 min.", "r²SCAN single point, 7 runs (57 atoms): from 15 s (25 k-points) to 61 s (25 k-points, spin-polarised) on 16 vCPUs, summing to 5.0 min.", "r²SCAN single point, 2 runs (29 atoms): 12 s (50 k-points) and 46 s (400 k-points) on 4 vCPUs (Intel Xeon 6975P-C).", "Together these used 2.2 vCPU-hours.", "Its runs, timed or not, include those on the perfect crystal, but not any shared ones behind its element's energy."]}}